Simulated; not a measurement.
{"material": "amorphous In₅₈Sn₄₂ oxide", "family": "amorphous oxide semiconductors", "design": {"base": "In", "second": "Sn", "second_percent": 42, "third": null, "third_percent": 0, "fourth": null, "fourth_percent": 0}, "nominal_atomic_percent": {"In": 21.4, "O": 63.1, "Sn": 15.5}, "method": "One cell of this glass, which learned potentials quenched from the melt and DFT then relaxed. One cell's values scatter about the glass's. Springs kept the hot anions from pairing. So fast a quench leaves more disorder than a real glass has, and the composition may really crystallise or unmix. VASP then calculated the cells in r²SCAN+rVV10 at one k-point, without spin. A cell counts as relaxed if no force is over 0.15 eV/Å. A learned potential proposes how the ions follow a strain or a field, and directions in which it slides are pinned. That can leave one cell's modulus a fifth too high. The moduli are Voigt's averages, an upper bound. Neighbours are counted within 1.32 times the cation's usual distance to its three nearest anions, and their means are over the cations. The mean bond length averages each kind of bond's median. The formation energy is from the elements' crystals and molecules, whose runs had their own cutoff and k-meshes, with no correction. The electrons' responses are plain r²SCAN's. The spectrum is of independent electrons on a finer mesh, with the empty bands raised by HSE06's shift. Tauc's line is fitted where α is 30,000 to 200,000 per cm, and no gap is given where it ends well below the cells' lowest transitions. The index is at 633 nm, from ε∞ in a finite field, with that spectrum's dispersion.", "check_against_measurements": {"summary": "Against measurements on dense films and bulk glasses of oxides and oxynitrides, this method's mean error, and its root-mean-square error in a change, were: density 1% low and 5% (45 cases); Young's modulus 18% low and 21% (29 cases); index 1% high and 3% (34 cases); dielectric constant κ 3% low and 37% (76 cases); Tauc gap 13% low and 23% (31 cases, and 1 with no value). Over amorphous materials of all sorts, they were 1% high and 2% for 50 bond lengths, and 1% high and 13% for 53 coordination numbers. No formation energy or thermal conductivity was compared.", "properties": {"density": {"bar": "met", "least_change_taken_as_resolved": "12%"}, "Young's modulus": {"bar": "missed, with an error in a change of 21% (23% among films), against a bar of 11% and 64% for predicting no change", "least_change_taken_as_resolved": "26%"}, "refractive index": {"bar": "missed, with an error in a change of 4.1% among films, against a bar of 3.5% and 19% for predicting no change", "least_change_taken_as_resolved": "7%"}, "dielectric constant κ": {"bar": "missed, with an error in a change of 37% (45% among films), against a bar of 15% and 90% for predicting no change", "least_change_taken_as_resolved": "57%"}, "mean bond length": {"bar": "missed, with an error in a change of 2.7% among films, against a bar of 2% and 22% for predicting no change", "least_change_taken_as_resolved": "4%"}, "mean coordination number": {"bar": "missed, with an error in a change of 13% (15% among films), against a bar of 10% and 69% for predicting no change", "least_change_taken_as_resolved": "17%"}}}, "atoms_in_the_cell": {"In": 22, "O": 63, "Sn": 15}, "density_g_per_cm3": 6.717, "youngs_modulus_gpa": 109.27, "mean_coordination": 5.73, "mean_bond_length_angstrom": 2.119, "formation_energy_ev_per_atom": -1.757, "bulk_modulus_gpa": 117.559, "shear_modulus_gpa": 40.618, "failures": [], "structure_from_the_learned_potential": {"cubic_cell_side_angstrom": 10.965, "positions_angstrom": {"In": [[0.613, 8.727, 0.088], [2.522, 3.0, 2.325], [5.326, 2.071, 3.396], [2.655, 7.615, 2.573], [4.873, 7.367, 9.555], [7.904, 0.279, 3.789], [7.474, 7.817, 3.741], [10.815, 3.482, 0.303], [9.559, 0.931, 6.988], [1.668, 0.845, 10.291], [2.2, 0.528, 5.722], [5.161, 9.68, 5.651], [0.846, 3.571, 7.953], [8.086, 7.616, 0.308], [3.076, 10.699, 2.76], [10.749, 6.914, 5.54], [0.087, 0.22, 2.223], [7.804, 9.787, 8.417], [8.756, 0.386, 10.947], [2.746, 6.994, 7.173], [8.477, 3.589, 2.294], [5.21, 1.779, 0.187]], "O": [[3.283, 9.95, 4.696], [9.869, 4.977, 1.577], [4.005, 8.805, 7.332], [1.487, 6.865, 0.911], [9.953, 7.945, 1.223], [0.538, 5.668, 7.136], [9.385, 1.106, 4.914], [1.152, 8.239, 6.451], [4.691, 6.184, 7.747], [1.465, 9.41, 2.057], [10.486, 2.436, 2.308], [4.643, 9.318, 10.268], [4.83, 3.876, 4.322], [7.266, 2.059, 2.845], [6.618, 5.136, 8.68], [1.467, 3.817, 4.004], [4.242, 8.896, 2.243], [4.685, 3.282, 6.906], [8.685, 5.987, 10.117], [9.25, 4.008, 4.354], [6.877, 5.064, 5.826], [10.922, 10.767, 0.074], [3.326, 1.856, 4.03], [0.325, 5.051, 9.755], [6.603, 5.949, 3.055], [5.87, 7.451, 5.409], [9.116, 4.196, 8.266], [3.717, 1.011, 9.865], [3.834, 0.616, 7.037], [7.592, 2.266, 6.802], [9.036, 10.912, 2.072], [5.846, 0.807, 5.041], [6.608, 0.243, 0.054], [4.591, 3.279, 1.611], [7.031, 4.377, 0.825], [8.851, 2.719, 0.053], [3.987, 5.979, 2.72], [10.812, 7.958, 9.175], [8.912, 6.556, 6.912], [1.896, 9.911, 9.243], [8.422, 9.337, 10.293], [4.301, 5.306, 10.571], [1.799, 4.086, 0.775], [4.888, 0.458, 1.957], [2.035, 1.14, 1.445], [6.675, 8.008, 8.437], [10.364, 2.938, 6.437], [0.492, 2.336, 9.593], [2.691, 7.153, 9.317], [8.705, 0.709, 8.844], [0.672, 0.278, 7.149], [7.235, 8.831, 1.941], [9.405, 7.065, 3.951], [1.087, 6.823, 3.763], [2.726, 4.297, 8.769], [0.911, 0.81, 4.081], [7.159, 9.573, 4.765], [3.33, 5.697, 5.523], [6.016, 10.708, 7.742], [5.997, 7.13, 0.369], [5.969, 2.876, 9.524], [9.454, 9.626, 7.101], [1.949, 2.591, 6.459]], "Sn": [[3.1, 3.652, 5.332], [6.772, 6.543, 7.164], [5.725, 1.572, 6.891], [10.02, 6.133, 8.615], [8.523, 3.942, 6.268], [2.208, 5.522, 10.393], [4.731, 4.294, 8.648], [5.669, 9.672, 1.047], [3.967, 10.348, 8.647], [0.355, 9.418, 7.861], [5.41, 5.395, 1.356], [10.787, 2.562, 4.373], [5.164, 5.787, 4.494], [7.787, 4.054, 9.894], [10.667, 6.549, 2.379]]}}, "structure_relaxed_by_dft": {"cubic_cell_side_angstrom": 10.952, "positions_angstrom": {"In": [[0.62, 8.709, 0.088], [2.52, 2.989, 2.311], [5.32, 2.056, 3.408], [2.649, 7.609, 2.601], [4.872, 7.363, 9.537], [7.894, 0.263, 3.781], [7.468, 7.8, 3.75], [10.802, 3.482, 0.292], [9.55, 0.94, 6.978], [1.661, 0.844, 10.277], [2.207, 0.529, 5.725], [5.169, 9.661, 5.663], [0.836, 3.573, 7.932], [8.077, 7.607, 0.317], [3.06, 10.691, 2.779], [10.725, 6.929, 5.54], [0.087, 0.216, 2.216], [7.803, 9.771, 8.402], [8.751, 0.382, 10.932], [2.74, 6.994, 7.16], [8.459, 3.586, 2.284], [5.21, 1.791, 0.19]], "O": [[3.293, 9.921, 4.708], [9.852, 4.974, 1.571], [4.008, 8.794, 7.337], [1.5, 6.854, 0.922], [9.944, 7.932, 1.225], [0.533, 5.672, 7.114], [9.381, 1.094, 4.898], [1.153, 8.247, 6.444], [4.68, 6.175, 7.728], [1.448, 9.395, 2.07], [10.474, 2.425, 2.293], [4.658, 9.311, 10.261], [4.819, 3.866, 4.307], [7.264, 2.067, 2.881], [6.606, 5.125, 8.658], [1.46, 3.81, 3.984], [4.217, 8.89, 2.226], [4.677, 3.291, 6.885], [8.664, 5.979, 10.098], [9.236, 4.006, 4.33], [6.862, 5.053, 5.808], [10.906, 10.746, 0.059], [3.316, 1.842, 4.03], [0.318, 5.055, 9.743], [6.616, 5.916, 3.044], [5.852, 7.444, 5.392], [9.105, 4.198, 8.235], [3.712, 1.01, 9.875], [3.819, 0.635, 7.062], [7.586, 2.264, 6.774], [9.025, 10.887, 2.069], [5.828, 0.804, 5.063], [6.61, 0.261, 0.076], [4.588, 3.278, 1.613], [7.007, 4.342, 0.801], [8.839, 2.711, 0.038], [3.994, 5.983, 2.716], [10.795, 7.952, 9.164], [8.89, 6.568, 6.898], [1.905, 9.894, 9.234], [8.409, 9.32, 10.281], [4.296, 5.284, 10.553], [1.8, 4.08, 0.766], [4.881, 0.461, 1.973], [2.032, 1.132, 1.438], [6.666, 8.001, 8.415], [10.356, 2.939, 6.416], [0.495, 2.338, 9.572], [2.684, 7.154, 9.31], [8.704, 0.708, 8.831], [0.678, 0.299, 7.159], [7.209, 8.823, 1.963], [9.397, 7.059, 3.945], [1.089, 6.807, 3.78], [2.711, 4.296, 8.753], [0.914, 0.794, 4.081], [7.17, 9.556, 4.787], [3.325, 5.702, 5.507], [6.008, 10.698, 7.757], [5.996, 7.107, 0.363], [5.953, 2.84, 9.463], [9.453, 9.612, 7.083], [1.947, 2.594, 6.448]], "Sn": [[3.087, 3.661, 5.316], [6.761, 6.533, 7.148], [5.719, 1.579, 6.918], [10.003, 6.136, 8.601], [8.516, 3.939, 6.242], [2.203, 5.521, 10.379], [4.712, 4.289, 8.631], [5.661, 9.678, 1.057], [3.964, 10.338, 8.651], [0.36, 9.419, 7.858], [5.404, 5.381, 1.35], [10.776, 2.551, 4.357], [5.168, 5.771, 4.484], [7.779, 4.041, 9.864], [10.665, 6.537, 2.38]]}}, "run_times": ["melt and quench on the learned potential PET-MAD-S 1.6 (with VASP's single points, to correct its pressure), 6 runs (100 to 103 atoms): 2,515 to 6,695 s each on 16 vCPUs (AMD EPYC, Intel Xeon).", "r²SCAN+rVV10 relaxation in VASP, 6 runs (100 to 103 atoms): 487 to 5,392 s each on 16 vCPUs (AMD EPYC, Intel Xeon).", "r²SCAN response to a field in VASP, 4 runs (103 atoms): 1,199 to 3,203 s each on 16 vCPUs (AMD EPYC, Intel Xeon).", "r²SCAN+rVV10 force constants in VASP, 4 runs (103 atoms): 795 to 1,515 s each on 16 vCPUs (AMD EPYC, Intel Xeon).", "r²SCAN+rVV10 elastic constants in VASP, 6 runs (100 to 103 atoms): 1,418 to 2,544 s each on 16 vCPUs (AMD EPYC, Intel Xeon).", "HSE06 levels in VASP, 4 runs (103 atoms): 260 to 486 s each on 16 vCPUs (AMD EPYC, Intel Xeon).", "r²SCAN optical spectrum in VASP, 4 runs (103 atoms): 1,121 to 2,315 s each on 16 vCPUs (AMD EPYC, Intel Xeon)."]}